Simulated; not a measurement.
{"formula": "Y3Pt", "space_group": "Cmcm", "property": "orbital make-up of the electronic states", "method": {"name": "r²SCAN, with Löwdin's projections of the states", "program": "our DFT code", "known_error": "In our tests on 61 crystals, our DFT code and VASP agreed within 0.05 eV on a centre and 1 point on a share nine times in ten, but another choice of orbitals often changes a share by 10 to 60% of itself, and typically moves a centre by 0.1 eV, or by 0.3 for an early metal's d and 0.7 for a metal's p."}, "notes": ["Our DFT code projects the states on free atoms' orbitals, made orthogonal by Löwdin's method, and our own script averages over energy, so counts and shares are approximate.", "A shell's centre is the mean energy of the middle 80% of its filled states, over all its element's atoms, and its marks are the means around their 10% and 90% points. Its count includes its share of the bonds, so a formally empty shell has one too.", "Energies are from the Fermi level, and states are counted down to −12 eV, or −17 for Y 4d. A shell may have gaps between its marks, so its centre is a mean and needn't be a level. Weight in a distant band can pull a mark far out, and the centre too.", "Densities of states are of both spins, and are converged to about 5%, except beside narrow peaks and in dips. Those at the Fermi level are averaged over about 0.1 eV, so beside a steep edge they take in its tail.", "The rest of the states lies in shells that aren't named, such as most elements' outer s, or in no orbital, as between the atoms. Most metals' empty p shells aren't projected on, so their neighbours' counts and shares take in part of that weight.", "The d shell of Y is wide enough to take in part of the neighbours' states, so its weight in the filled states and at the Fermi level can be too high.", "These states are calculated without spin–orbit coupling, which would split Pt 5d.", "The remaining notes are on the crystal's structure and ground state.", "r²SCAN can give a metal moments that are too large, or that the real one lacks, and can choose the wrong order."], "caution": "The crystal's structure or ground state is in some doubt; see the notes after the results.", "values": {"filled_shells": {"Y 4d": {"electrons_per_atom": 2.0, "centre_eV": -1.56, "lower_mark_eV": -4.0, "upper_mark_eV": -0.2}, "Pt 5d": {"electrons_per_atom": 8.9, "centre_eV": -3.7, "lower_mark_eV": -4.1, "upper_mark_eV": -3.1}}, "states_at_the_fermi_level_per_eV_per_atom": 1.02, "mean_states_per_eV_per_atom_in_ranges_from_the_fermi_level": {"−1.5 to 0 eV": 0.78, "−0.3 to 0 eV": 1.15, "0 to 0.3 eV": 0.86, "0 to 1.5 eV": 1.06}, "shares_at_the_fermi_level_percent": {"Y 4d": 77, "Pt 5d": 3, "the rest": 20}, "states_at_the_fermi_level_per_eV_per_atom_of_its_element": {"Y 4d": 1.05, "Pt 5d": 0.14}}, "structure": {"cell": {"a": 3.746, "b": 12.435, "c": 9.621}, "sites": [["Y", "4c", 0, 0.0759, 0.25], ["Y", "8f", 0, 0.3603, 0.0669], ["Pt", "4c", 0, 0.7551, 0.25]], "relaxed_in": "r²SCAN", "starting_structure": "a calculated one from the Alexandria database"}, "ground_state": {"method": "r²SCAN", "program": "our DFT code", "energy_above_hull_meV_per_atom": 37, "magnetic_order": "ferromagnetic", "kind_of_order_is_decided_in_this_method": false}, "notes_on_the_results": {"notes": ["Within 1.5 eV of the Fermi level the density of states, per eV and atom and averaged over about 0.1 eV, is highest (1.26) at +0.70 eV. Within 1.5 eV of the Fermi level it is lowest (0.45) at the lower end of that range.", "The remaining notes are on the crystal's structure and ground state.", "The crystal lies 37 meV per atom above another structure of this formula, one from the Materials Project in space group Pnma.", "The magnetic order is undecided, since the lowest states are too close to rank with confidence."]}, "run_times": {"this_property": ["Our DFT code, r²SCAN single point with density of states, 2 runs (8 atoms, 400 k-points, 2,268-point k-mesh for the density of states, spin-polarised): 74 s to 1.9 min each on 16 vCPUs (AMD EPYC)."]}}